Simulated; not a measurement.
{"step": "Ta(CH3)4Cl* → Ta(CH3)3Cl* + CH3*", "face": "Al₃Ta(110)", "about": "Part of a network of reactions for the thermal atomic layer deposition of Al3Ta on itself. The slab was cut from the crystal at rev-vdW-DF2's lattice (a = 3.846, c = 8.550 Å), and is 8.1 Å thick, with its lowest 57% of atoms held and Al outermost. In rev-vdW-DF2 it had the lowest surface energy of 23 endings of 9 low-index faces that aren't polar, each in its smallest cell, at chemical potentials midway between those of the film's equilibria with its two neighbouring solids. In rev-vdW-DF2's tests of this slab with Cl, CO and an adatom, a finer k-mesh than the energies' moved an energy of adsorption by up to 0.01 eV (0.7%), a wider cell (where the site was the same) by 0.01 eV (0.6%), and more held layers by 0.04 eV (2.3%), where the percentages are of those energies' mean size.", "method": "Plane-wave PAW DFT in our DFT code. rev-vdW-DF2 made the structures and vibrations, from starts that learned potentials proposed, and r²SCAN+rVV10, optB88-vdW and RPBE are single points on those structures. optB88-vdW is close kin to rev-vdW-DF2, so their agreement shows little, and RPBE has no dispersion, so it binds large fragments too weakly. A star marks what is adsorbed. Each fragment is alone in its cell on a clean face, where a film that grows is crowded and rough. Energies are electronic, with no zero-point energy unless they say so. The slab is Al66Ta18, with its lowest 48 atoms held, in a cell of 1.40 nm² by 25 Å, with a dipole correction. Its k-mesh is 2×2 shifted for structures and 3×3 for energies, which are extrapolated from a Gaussian smearing of 0.2 eV. Each energy had a search for lower electronic states. rev-vdW-DF2's also tested for a magnet, and the other methods have spin only where it found one. Wavenumbers are with the slab held still, so by the reduced mass the stretch of a bond to one of its atoms is too low, by up to about half where that atom is much the lighter. Reactants and products are each at their lowest found, and apart, from runs that aren't among those timed here. Atoms count as bonded within 1.22 times the sum of their covalent radii plus 0.1 Å, and hollows of different stacking aren't told apart.", "search": "The learned potential PET-MAD began 18 scans and 40 guesses with the bonds half made, and refined the lowest, which it also tried at 24 other places. Another learned potential climbed from 32 copies of the lowest tops. DFT tried 2 of the lowest paths, and a lower one may exist. Moves between sites and conformers are taken to be faster than the step. One calculator jumped between all these structures, which is the likely cause of any warning on its trajectory's energy.", "known_errors": ["Against 15 barriers of small molecules on Ru, Rh, Ir and NiAl, derived from measurements (three are those of functionals that match molecular beams, one of them RPBE), the mean absolute error was 0.41 eV (46% of the mean size) in rev-vdW-DF2, 0.50 (55%) in r²SCAN+rVV10, 0.35 (39%) in optB88-vdW and 0.16 (18%) in RPBE. On average rev-vdW-DF2 put the 7 from the gas 0.56 eV (77%) too low, the 5 splittings on the surface 0.29 eV (31%) too low and the 3 recombinations 0.28 eV (22%) too high. In rev-vdW-DF2, 29 differences between them of over 0.2 eV (0.87 on average) were 58% off, and 86% had the right sign. So rev-vdW-DF2 missed our pass mark (0.2 eV and 25%, with differences under 50% off and 85% right in sign). RPBE met it. Trends between faces are barely tested. No measured case had a halogen, a precursor or a large ligand, or was on Mo or a silicide.", "In all 26 whole reactions that were checked against tabulated enthalpies (of metal halides, carbonyls and RuO₄), all four methods put the way from the gaseous precursor to the film too far uphill, by a mean 1.6 to 1.9 eV a molecule (47% to 57% of the mean size). Their spread doesn't show this error, and how it's shared among the steps is unknown.", "A random 162 steps were searched again on PET-MAD alone, about three times as hard and from another seed. In rev-vdW-DF2 its top was over 0.1 eV lower (about 14% of a typical barrier) in 24, and that much higher in 11. Only 10 of the lower ones were converged saddles that lead to the products, and those were at most 0.5 eV lower.", "As a test of the program alone, VASP made r²SCAN+rVV10 single points on the same structures for 1099 steps of smaller fragments without spin. Its barriers differed from our DFT code's by a mean 0.004 eV (0.6% of their mean size), and by at most 0.03."], "outcome": "The top is a saddle that was converged on DFT's forces, with a negative curvature along its mode. DFT relaxations from its two sides gave the structures before and after it. Those could stop at 0.05 eV/Å, so either may be a shelf and no true minimum.", "top_above_the_reactants_eV": {"rev-vdW-DF2": 0.05, "r²SCAN+rVV10": 0.05, "optB88-vdW": 0.03, "RPBE": -0.01, "range": "0.06 eV, of values near zero (0.02 eV without RPBE)"}, "reaction_energy_eV": {"rev-vdW-DF2": -0.83, "r²SCAN+rVV10": -0.79, "optB88-vdW": -0.85, "RPBE": -1.17, "range": "0.38 eV, 42% of their mean size (0.06 eV without RPBE)", "signs": "agree"}, "rates": {"about": "By transition-state theory, at kT/h over the highest in free energy of the top and the two sides, with no tunnelling, diffusion or count of equivalent paths. Where two fragments meet, a constant is per site, and is to be multiplied by both coverages. The adsorbate's atoms vibrate harmonically on a rigid slab, with imaginary modes and those under 50 cm⁻¹ raised to that, which understates the entropy of what is loosely bound.", "°C": [200, 300, 400], "forward": {"rev-vdW-DF2_zero_point_change_to_the_top_eV": -0.02, "rev-vdW-DF2_prefactor_over_the_top_at_300_°C_per_s": "6.1e+12", "log10_rate_constant_per_s": {"rev-vdW-DF2": [12.4, 12.5, 12.6], "r²SCAN+rVV10": [12.4, 12.5, 12.6], "optB88-vdW": [12.7, 12.7, 12.8], "RPBE": [13.0, 13.1, 13.1], "range": [0.6, 0.6, 0.5], "range_without_RPBE": [0.3, 0.2, 0.2]}}, "backward": {"rev-vdW-DF2_zero_point_change_to_the_top_eV": 0.08, "rev-vdW-DF2_prefactor_over_the_top_at_300_°C_per_s": "6.8e+10", "log10_rate_constant_per_s": {"rev-vdW-DF2": [0.7, 2.4, 3.6], "r²SCAN+rVV10": [1.1, 2.7, 3.9], "optB88-vdW": [0.7, 2.4, 3.6], "RPBE": [-2.4, 0.0, 1.5], "range": [3.5, 2.7, 2.4], "range_without_RPBE": [0.4, 0.3, 0.3]}}}, "in_rev-vdW-DF2": {"apart": {"Ta(CH3)4Cl*": "Ta to 4 Al and 1 Ta; C to 1 Al (×3); Cl to 1 Al", "Ta(CH3)3Cl*": "Ta to 4 Al and 1 Ta; C to 1 Al (×3); Cl to 1 Al", "CH3*": "C to 1 Al"}, "along_the_path": {"before": {"eV_against_the_top_on_the_structures_mesh": -0.05, "parting_Ta1–C2_Å": 2.59, "bonded": "Ta to 4 Al and 1 Ta; C to 1 Al (×3); Cl to 1 Al"}, "top": {"eV_against_the_top_on_the_structures_mesh": 0.0, "parting_Ta1–C2_Å": 3.08, "bonded": "Ta to 4 Al and 1 Ta; C to 1 Al (×3); Cl to 1 Al"}, "after": {"eV_against_the_top_on_the_structures_mesh": -0.11, "parting_Ta1–C2_Å": 3.8, "bonded": "Ta to 4 Al and 1 Ta; C to 1 Al (×3); Cl to 1 Al"}}, "at_the_top": {"bonds_to_the_slab_Å": {"Ta1–Ta(s)": [2.73], "Ta1–Al(s)": [2.81, 2.93, 3.02, 3.21], "C2–Al(s)": [2.07], "C10–Al(s)": [2.26], "C14–Al(s)": [2.15], "Cl18–Al(s)": [2.44]}, "own_bonds_Å": {"Ta1–C6": 2.24, "Ta1–C10": 2.36, "Ta1–C14": 2.47, "Ta1–Cl18": 2.51}, "bader_charge_e": -1.98, "bader_charges_e": {"Ta1": 1.15, "C2": -0.66, "C6": -0.41, "C10": -0.65, "C14": -0.67, "Cl18": -0.74}, "work_function_eV": {"clean": 4.01, "with_it": 3.77}, "d_band_centre_of_the_bonded_atoms_when_clean_eV": 0.47, "largest_move_of_a_slab_atom_Å": 0.24, "wavenumbers_cm-1": "74i 71 76 82 120 142 172 177 194 224 234 249 265 329 339 348 360 375 400 413 423 446 507 556 581 616 662 701 723 749 1159 1178 1186 1211 1343 1362 1372 1379 1386 1393 1394 1423 2830 2863 2903 2910 2929 2965 2971 2992 2993 3004 3007 3034", "structure_Å": "Ta1 0.00 0.00 1.58; C2 0.97 -2.85 2.23; H3 2.00 -3.21 2.43; H4 0.68 -2.21 3.07; H5 0.28 -3.71 2.23; C6 2.05 -0.13 2.46; H7 2.71 0.75 2.40; H8 2.66 -1.00 2.15; H9 1.83 -0.28 3.54; C10 -1.79 1.37 2.27; H11 -1.87 2.47 2.38; H12 -1.38 1.05 3.26; H13 -2.80 0.94 2.22; C14 0.80 2.26 2.18; H15 1.84 2.60 2.27; H16 0.16 3.16 2.12; H17 0.59 1.78 3.15; Cl18 -1.77 -1.59 2.37; Ta(s) -0.19 -0.17 -1.14; Al(s) 1.19 -2.42 0.22; Al(s) -1.63 1.92 0.08; Al(s) -1.63 -2.31 0.05; Al(s) 1.21 2.05 0.08"}}, "run_times": ["a search for a fragment's poses with the learned potential PET-MAD (102 atoms): 1,312 s on 16 vCPUs (AMD EPYC).", "a search for a step's saddles with the learned potential PET-MAD (102 atoms): 1,284 s on 16 vCPUs (Intel Xeon).", "rev-vdW-DF2 search for a saddle and its ends in our DFT code, with the learned potential PET-MAD choosing the steps (102 atoms): 675 s on 16 vCPUs (Intel Xeon).", "rev-vdW-DF2 relaxation of a slab in our DFT code (84 atoms): 35 s on 16 vCPUs (AMD EPYC).", "rev-vdW-DF2 single point on a slab in our DFT code, with a search for lower electronic states, 3 runs (84 to 102 atoms): 18 to 519 s each on 16 vCPUs (AMD EPYC, Intel Xeon).", "r²SCAN+rVV10 single point on a slab in our DFT code, with a search for lower electronic states, 2 runs (84 to 102 atoms): 126 to 547 s each on 16 vCPUs (AMD EPYC, Intel Xeon).", "optB88-vdW single point on a slab in our DFT code, with a search for lower electronic states, 2 runs (84 to 102 atoms): 29 to 183 s each on 16 vCPUs (AMD EPYC, Intel Xeon).", "RPBE single point on a slab in our DFT code, with a search for lower electronic states, 2 runs (84 to 102 atoms): 28 to 44 s each on 16 vCPUs (AMD EPYC).", "searches for saddles and their ends with a learned potential, and not DFT (102 atoms): 11 s on one shared H100.", "rev-vdW-DF2 force constants of an adsorbate by finite differences in our DFT code, 3 runs (102 atoms): 516 to 802 s each on 16 vCPUs (AMD EPYC)."]}